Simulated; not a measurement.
{"formula": "InVSbO6", "space_group": "C2/c", "property": "refractive index and optical absorption", "method": {"name": "r²SCAN+U by independent particles, moved to HSE06's gap, without excitons, local fields, phonons or spin–orbit coupling", "program": "dft", "known_error": "We have no test on magnets, and in our tests on 54 other crystals with direct gaps over 1.2 eV, it missed the refractive index measured below the gap by 3% on average."}, "notes": ["The onsets share the error of HSE06's gap. In our tests on seven magnetic oxides of Ti or V, HSE06's gap was 0.9 to 2.2 eV wider than the measured one.", "Coordinates of k are in the reciprocal axes of the conventional cell.", "The remaining notes are on the crystal's structure and ground state.", "r²SCAN+U can choose the wrong magnetic order, or give one to a crystal that really has none.", "A U can give moments to a compound with one d electron that really has none, as it does the metal SrVO₃, and VO₂, whose ions really pair.", "With a U, an order of the d orbitals can distort a crystal far more than it really does."], "caution": "Some of these results are doubtful; see the notes after them.", "values": {"refractive_index_at_long_wavelengths": 2.12, "electronic_permittivity": 4.49, "refractive_index_at_589_nm": 2.21, "refractive_index_at_589_nm_by_polarisation": {"at 15° from c": 2.06, "at 16° from a": 2.27, "along b": 2.3}, "birefringence_at_long_wavelengths": 0.177, "birefringence_at_589_nm": 0.234, "abbe_number": 10, "onset_of_direct_absorption_at_1_per_μm_eV": 2.77, "onset_above_band_gap_eV": 0.1, "onset_of_direct_absorption_at_10_per_μm_eV": 2.93, "direct_absorption_at_589_nm_per_μm": 0, "efficiency_of_an_ideal_solar_cell_0.5_μm_thick_by_direct_absorption_percent": 6.2}, "structure": {"cell": {"a": 5.045, "b": 8.99, "c": 9.161, "beta": 90.78}, "sites": [["In", "4a", 0, 0, 0], ["V", "4e", 0, 0.3369, 0.25], ["Sb", "4e", 0, 0.6628, 0.25], ["O", "8f", 0.144, 0.4945, 0.1349], ["O", "8f", 0.1727, 0.1744, 0.1332], ["O", "8f", 0.1871, 0.1798, 0.6366]], "relaxed_in": "r²SCAN+U (U = 1 eV on V)", "starting_structure": "a calculated one from the Alexandria database"}, "ground_state": {"method": "r²SCAN+U", "program": "dft", "energy_above_hull_meV_per_atom": 52, "magnetic_order": "ferromagnetic", "kind_of_order_is_decided_in_this_method": false}, "notes_on_the_results": {"notes": ["Every transition is moved up by 1.57 eV, which makes the least direct gap 2.77 eV, as in HSE06. The band gap in HSE06 is 2.67 eV, and without phonons nothing is absorbed between the two.", "The transition across r²SCAN+U's least direct gap, at a point near k = (0.57, 0.01, 0.11), is weak: its Kane energy 2|p|²/m is 0.09 eV, as a mean over polarisations. The first transition at that point whose mean Kane energy is 1 eV or more lies 3.04 eV higher.", "The polarisations' onsets lie close together: their spread, from where one reaches 1 per μm to where all do, is 0.05 eV.", "Up to 10 eV, the mean ε₂, smoothed, has peaks of 1.9 at 3.0 eV, 3.5 at 5.8 eV and 5.7 at 8.3 eV.", "Sunlight (AM1.5G) offers 4.3 mA/cm² above the band gap of 2.67 eV, of which a film 500 nm thick on a mirror, with no reflection at its front, absorbs 2.9 by direct transitions. With only the radiative loss of a perfect absorber with that gap, a film's efficiency would be 6.2%. That is as uncertain as the absorption near the edge.", "The shift exceeds the gap that it corrects, so the strength of the absorption near the edge is uncertain. Where that absorption is strong, the index is uncertain too, even at long wavelengths. In a magnet one shift for all transitions is crude, and those within an ion's own shell, which colour many such crystals, are missing. If p, d or f levels of Sb form a band edge, spin–orbit coupling mixes them, which can brighten a weak or forbidden transition, though not one that parity forbids.", "The remaining notes are on the crystal's structure and ground state.", "The crystal's relaxation began in space group P-31c with 18 atoms in the primitive cell, and didn't keep that symmetry.", "The magnetic order is undecided, since the lowest states are too close to rank with confidence.", "The gap depends on the order: in r²SCAN+U and on the same k-points, another state, with opposed spins and no net moment, has a gap that is 0.10 eV wider."]}, "run_times": {"this_property": ["HSE06 single point with band energies (18 atoms, 32 k-points, bands at 5 k-points, spin-polarised): 55 s on 16 vCPUs (AMD EPYC).", "r²SCAN+U single point with independent-particle optics, 2 runs (18 atoms, 240 k-points, spin-polarised): 44 s (1 k-point for the optics, 33 empty bands) and 14 min (59 empty bands) on 16 vCPUs (AMD EPYC).", "Together these used 4.3 vCPU-hours."]}}